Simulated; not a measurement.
{"conductor": "ScAl (CsCl type)", "space_group": "Pm-3m (221)", "shape": "a free-standing wire along [110]", "atoms_in_the_bare_cut's_repeat": "Al2Sc2", "nominal_diameter_nm_at_r²SCAN's_lattice": 0.45, "series": ["The wires of ScAl (CsCl type) along [110]"], "about": "The ballistic conductance counts the channels that are open along the current, with the atoms at rest. It's the most that this perfect periodic structure could pass, with ideal contacts, and isn't a resistivity: a real line conducts far less once it's longer than a mean free path, and roughness can scatter its surface's states most.", "method": "Plane-wave PAW DFT in VASP, in r²SCAN, PBEsol and RPBE, at 450 eV, with the datasets Al and Sc_sv, about 11 Å of vacuum and no dipole correction. The structure is r²SCAN's, and in PBEsol and RPBE it's scaled evenly to that method's own bulk volume, without being relaxed again. The self-consistent run, which gives the work function, has a Gaussian smearing of 0.06 eV, and k-points that span 60 Å or more. In its fixed potential we took the bands and their slopes at 56 k-points in r²SCAN, on a mesh that is 4 times as fine near the Fermi level. Our own script then continued each level linearly across its cell of that mesh, found the chemical potential at 300 K, and averaged the number of open channels over the electrons' energies. The bulk's values are calculated likewise, along the same direction. The nominal diameter and cross-section are those of a cylinder that holds the conductor's atoms at the bulk's mean volume for an atom. The excess energy is at 0 K, over as much of the bulk crystal as its atoms make. 1 fΩ m² is 10⁻¹⁵ Ω m², and one quantum is 77.5 µS.", "structure_found_by": "Of the round cuts of about this diameter through the crystal, we took the one that breaks the fewest bonds for its girth and keeps near the formula, by a count of bonds and not by DFT. It keeps r²SCAN's bulk lattice along its axis, in the shortest repeat. PBEsol relaxed all its atoms, both as cut and from a shaken start with no symmetry. The shaken one ended 0.029 eV lower, and r²SCAN then relaxed that. Longer repeats and other packings weren't searched, so it needn't be the lowest form, and a real wire might reconstruct or break up. r²SCAN's relaxation has 0.1 eV of smearing, and k-points that span 80 Å or more. With those it also tried a start with parallel moments and one with mixed signs. The cell is 0.037 eV lower with moments, so it was relaxed again with them, and the other methods start from those. Each method's final run also started from larger moments, whose state is taken, with no further relaxation, if it's over 3 meV lower. r²SCAN was also searched again with its final run's settings, from parallel and mixed moments, and the lowest settled state is taken if it's over 3 meV lower, in that method alone and with no further relaxation. Another magnetic order may be lower still.", "tests": "Our sums gave free electrons' exact conductance within 1% in one, two and three dimensions, but they can miscount at a node or a small gap, usually upwards, unless the mesh there is very fine. Several metals' bulk conductances are within about 1% of those that a second code, our DFT code, gave by another method, and CoSi's and CuAl2's within 3%. A finer mesh moved most tested bulks' by at most about 1%. In six wires, of Cu, Ru, Mo, NiAl, CoSi and NbAs, a cutoff of 600 eV, 5 Å more vacuum or denser k-points in the self-consistent run moved r²SCAN's conductance by at most 1.3%, its excess energy by 0.2% and its work function by 0.09 eV (2%). Two other settings matter more. ", "lab_check": "The conductance hasn't been checked against measurements. The work functions missed our check, on 24 clean faces of ten elements, in films of 1.5 nm or more, against Derry, Kern and Worth's recommended values (as arXiv:1902.07811 quotes them). On average r²SCAN's were 0.28 eV (5.9%) off, PBEsol's 0.20 eV (4.2%) and RPBE's 0.41 eV (8.7%), mostly too low, where our mark was 5%. Their changes between faces were 38 to 43% off, against a mark of 35%, though about 89% had the right sign.", "doubts": ["Some of these results are doubtful; see the notes after them."], "results": {"r²SCAN": {"ballistic_conductance_along": {"[110]": {"in_quanta_of_2e2_over_h": 0.0001, "per_area_of_the_cross_section_per_fOhm_m2": 0.0001, "the_bulk's_per_fOhm_m2": 0.387, "over_the_bulk's": 0.0002, "quanta_with_the_chemical_potential_shifted_by_eV": {"-0.2": 0.183, "-0.1": 0.0043, "+0.1": 0.0023, "+0.2": 0.103}, "conductivity_over_the_bulk's_if_all_states_had_one_lifetime": 0.0}}, "gap_eV": 0.53, "density_of_states_at_the_chemical_potential_per_eV_and_atom_of_the_conductor": 0.0004, "the_bulk's_density_of_states": 0.358, "work_function_eV": 3.3, "excess_energy_eV_per_atom": 1.857, "excess_energy_per_nominal_surface_J_m2": 1.75, "moments_in_the_atoms'_spheres_muB": {"least": -0.27, "most": 0.27, "sum": 0.0}}, "PBEsol": {"lengths_scaled_by": 0.992, "ballistic_conductance_along": {"[110]": {"in_quanta_of_2e2_over_h": 0.0451, "per_area_of_the_cross_section_per_fOhm_m2": 0.0221, "the_bulk's_per_fOhm_m2": 0.381, "over_the_bulk's": 0.0578, "quanta_with_the_chemical_potential_shifted_by_eV": {"-0.2": 3.02, "-0.1": 0.696, "+0.1": 0.768, "+0.2": 1.93}, "conductivity_over_the_bulk's_if_all_states_had_one_lifetime": 0.014}}, "gap_eV": 0.24, "density_of_states_at_the_chemical_potential_per_eV_and_atom_of_the_conductor": 0.103, "the_bulk's_density_of_states": 0.38, "work_function_eV": 3.42, "excess_energy_eV_per_atom": 1.897, "excess_energy_per_nominal_surface_J_m2": 1.82, "moments_in_the_atoms'_spheres_muB": "none"}, "RPBE": {"lengths_scaled_by": 1.011, "ballistic_conductance_along": {"[110]": {"in_quanta_of_2e2_over_h": 0.0213, "per_area_of_the_cross_section_per_fOhm_m2": 0.01, "the_bulk's_per_fOhm_m2": 0.388, "over_the_bulk's": 0.0258, "quanta_with_the_chemical_potential_shifted_by_eV": {"-0.2": 2.56, "-0.1": 0.362, "+0.1": 0.461, "+0.2": 1.86}, "conductivity_over_the_bulk's_if_all_states_had_one_lifetime": 0.0057}}, "gap_eV": 0.27, "density_of_states_at_the_chemical_potential_per_eV_and_atom_of_the_conductor": 0.0551, "the_bulk's_density_of_states": 0.407, "work_function_eV": 3.29, "excess_energy_eV_per_atom": 1.621, "excess_energy_per_nominal_surface_J_m2": 1.5, "moments_in_the_atoms'_spheres_muB": "none"}}, "agreement_on_the_conductance_per_area": {"[110]": {"range_across_methods_as_percent_of_their_mean": 205, "it_is": "below the bulk's in every method"}}, "inside_the_wire": {"about": "In r²SCAN.", "a_bond_joins_atoms_of_the_ideal_cut_within_A": 3.51, "percent_of_the_bulk's_bonds_lost": 64, "mean_change_in_a_bond's_length_percent": -4.2, "widest_distance_across_between_nuclei_A": 2.7, "percent_of_atoms_that_lost_a_bond": 100}, "structure_in_r²SCAN": {"repeat_A": [[4.7708, 0.0, 0.0]], "currents'_directions": {"[110]": [1.0, 0.0, 0.0]}, "atoms_A": [["Sc", 2.255, 2.253, 6.709], ["Al", -0.149, 2.566, 5.157], ["Sc", 0.181, 4.679, 6.774], ["Al", 2.585, 4.449, 5.207]], "their_moments_muB": [-0.27, 0.04, 0.27, -0.04]}, "notes_on_the_results": {"doubts": ["It has moments in r²SCAN, unlike the bulk in these runs. r²SCAN tends to overestimate a metal's moments, so they may be too large or spurious.", "The methods differ by over half on the largest moment, which is part of their spread.", "In r²SCAN, PBEsol and RPBE it has a gap, so only thermal carriers conduct, and their number is very unsure, as these functionals usually underestimate gaps. The work function is then counted from within that gap."]}, "run_times": ["r²SCAN relaxation of a bulk crystal, in VASP, 2 runs (2 atoms): 13 to 19 s each on 16 vCPUs (AMD EPYC, Intel Xeon).", "r²SCAN bands of a bulk crystal, in VASP (2 atoms): 175 s on 16 vCPUs (Intel Xeon).", "PBEsol relaxation of a bulk crystal, in VASP, 2 runs (2 atoms): 6 to 12 s each on 16 vCPUs (AMD EPYC, Intel Xeon).", "PBEsol bands of a bulk crystal, in VASP (2 atoms): 83 s on 16 vCPUs (AMD EPYC).", "RPBE relaxation of a bulk crystal, in VASP, 2 runs (2 atoms): 6 to 14 s each on 16 vCPUs (AMD EPYC, Intel Xeon).", "RPBE bands of a bulk crystal, in VASP (2 atoms): 83 s on 16 vCPUs (Intel Xeon).", "PBEsol relaxation of a wire, in VASP, 2 runs (4 atoms): 46 to 71 s each on 16 vCPUs (Intel Xeon).", "r²SCAN relaxation of a wire, in VASP, 2 runs (4 atoms): 150 to 313 s each on 16 vCPUs (AMD EPYC).", "r²SCAN single point of a wire, in VASP, 5 runs (4 atoms): 82 to 1,372 s each on 16 vCPUs (AMD EPYC, Intel Xeon).", "r²SCAN bands of a wire, in VASP (4 atoms): 1,175 s on 16 vCPUs (Intel Xeon).", "r²SCAN single point of a bulk crystal, in VASP (2 atoms): 58 s on 16 vCPUs (Intel Xeon).", "PBEsol bands of a wire, in VASP (4 atoms): 280 s on 16 vCPUs (Intel Xeon).", "PBEsol single point of a wire, in VASP (4 atoms): 35 s on 16 vCPUs (Intel Xeon).", "PBEsol single point of a bulk crystal, in VASP (2 atoms): 52 s on 16 vCPUs (AMD EPYC).", "RPBE bands of a wire, in VASP (4 atoms): 158 s on 16 vCPUs (AMD EPYC).", "RPBE single point of a wire, in VASP (4 atoms): 30 s on 16 vCPUs (AMD EPYC).", "RPBE single point of a bulk crystal, in VASP (2 atoms): 28 s on 16 vCPUs (Intel Xeon)."]}